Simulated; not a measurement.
{"formula": "C5H6N4O3", "space_group": "P2_1/c", "property": "orbital make-up of the electronic states", "method": {"name": "r²SCAN+rVV10, with Löwdin's projections of the states", "program": "our DFT code", "known_error": "In our tests on 61 crystals, our DFT code and VASP agreed within 0.05 eV on a centre and 1 point on a share nine times in ten, but another choice of orbitals often changes a share by 10 to 60% of itself, and typically moves a centre by 0.1 eV, or by 0.3 for an early metal's d and 0.7 for a metal's p."}, "notes": ["Our DFT code projects the states on free atoms' orbitals, made orthogonal by Löwdin's method, and our own script averages over energy, so counts and shares are approximate.", "A shell's centre is the mean energy of the middle 80% of its filled states, over all its element's atoms, and its marks are the means around their 10% and 90% points. Its count includes its share of the bonds, so a formally empty shell has one too.", "Energies are from the valence-band top, and states are counted down to −12 eV. A shell may have gaps between its marks, so its centre is a mean and needn't be a level. Weight in a distant band can pull a mark far out, and the centre too.", "The shares of the highest filled and the lowest empty state are means over any states that are degenerate with them. Those within 0.3 eV can differ, since a flatter band nearby can outweigh that state.", "The rest of the states lies in shells that aren't named, such as most elements' outer s, or in no orbital, as between the atoms."], "caution": "Some of these results are doubtful; see the notes after them.", "values": {"filled_shells": {"C 2p": {"electrons_per_atom": 2.2, "centre_eV": -6.54, "lower_mark_eV": -10.3, "upper_mark_eV": -2.8}, "H 1s": {"electrons_per_atom": 0.6, "centre_eV": -6.98, "lower_mark_eV": -10.5, "upper_mark_eV": -4.0}, "O 2p": {"electrons_per_atom": 4.5, "centre_eV": -4.12, "lower_mark_eV": -7.7, "upper_mark_eV": -1.0}, "N 2p": {"electrons_per_atom": 3.2, "centre_eV": -5.96, "lower_mark_eV": -10.0, "upper_mark_eV": -1.7}}, "shares_within_0.3_eV_of_the_valence_band_top_percent": {"O 2p": 58, "N 2p": 26, "C 2p": 5, "H 1s": 2, "the rest": 10}, "shares_within_0.3_eV_of_the_conduction_band_bottom_percent": {"N 2p": 44, "O 2p": 31, "C 2p": 22, "the rest": 3}, "shares_of_the_highest_filled_state_percent": {"O 2p": 56, "N 2p": 28, "C 2p": 5, "H 1s": 1, "the rest": 10}, "shares_of_the_lowest_empty_state_percent": {"N 2p": 43, "O 2p": 30, "C 2p": 23, "the rest": 3}}, "structure": {"cell": {"a": 4.865, "b": 10.997, "c": 11.697, "beta": 102.18}, "sites": [["C", "4e", 0.0093, 0.0408, 0.1686], ["C", "4e", 0.1593, 0.65, 0.1785], ["C", "4e", 0.2369, 0.0097, 0.3727], ["C", "4e", 0.3858, 0.6997, 0.2675], ["C", "4e", 0.3961, 0.6723, 0.3876], ["H", "4e", 0.1383, 0.5413, 0.9329], ["H", "4e", 0.1929, 0.5761, 0.4988], ["H", "4e", 0.263, 0.2293, 0.5465], ["H", "4e", 0.356, 0.551, 0.8285], ["H", "4e", 0.3761, 0.0788, 0.4202], ["H", "4e", 0.4326, 0.2075, 0.9398], ["O", "4e", 0.1215, 0.6753, 0.0743], ["O", "4e", 0.1782, 0.5278, 0.637], ["O", "4e", 0.2277, 0.183, 0.7012], ["N", "4e", 0.0203, 0.0675, 0.2838], ["N", "4e", 0.1978, 0.5963, 0.4127], ["N", "4e", 0.4128, 0.2153, 0.0257], ["N", "4e", 0.4283, 0.2305, 0.7734]], "relaxed_in": "r²SCAN+rVV10", "starting_structure": "a measured one from the Crystallography Open Database"}, "ground_state": {"method": "r²SCAN+rVV10", "program": "our DFT code", "energy_above_hull_meV_per_atom": 231, "magnetic_order": "none"}, "notes_on_the_results": {"notes": ["What a shell has below the lowest energy that is counted, as in the 2s bands of N, O and F, is left out, so its count can be short. That limit may run through a band here, so the marks and centres of C 2p and H 1s may depend on it.", "The remaining notes are on the crystal's structure and ground state.", "In our tests on crystals of molecules, so narrow a gap in r²SCAN+rVV10 was typically 25 to 40% narrower than HSE06's, which may itself be too narrow."]}, "run_times": {"this_property": ["Our DFT code, r²SCAN+rVV10 single point with density of states (72 atoms, 54 k-points, 300-point k-mesh for the density of states): 2.1 min on 16 vCPUs (Intel Xeon)."]}}